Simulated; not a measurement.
{"material": "amorphous Si₃₆Al₃₁Ti₁₇Na₁₆ oxide", "family": "silicate glasses and oxynitrides", "design": {"base": "Si", "second": "Ti", "second_percent": 17, "third": "Na", "third_percent": 16, "fourth": "Al", "fourth_percent": 31, "nitrogen": 0}, "nominal_atomic_percent": {"Al": 11.9, "Na": 6.14, "O": 61.61, "Si": 13.82, "Ti": 6.53}, "method": "One cell of this glass, which learned potentials quenched from the melt and DFT then relaxed. One cell's values scatter about the glass's. Springs kept the hot anions from pairing. So fast a quench leaves more disorder than a real glass has, and the composition may really crystallise or unmix. VASP then calculated the cells in r²SCAN+rVV10 at one k-point, without spin. A cell counts as relaxed if no force is over 0.15 eV/Å. A learned potential proposes how the ions follow a strain or a field, and directions in which it slides are pinned. That can leave one cell's modulus a fifth too high. The moduli are Voigt's averages, an upper bound. Neighbours are counted within 1.32 times the cation's usual distance to its three nearest anions, and their means are over the cations. The mean bond length averages each kind of bond's median. The formation energy is from the elements' crystals and molecules, whose runs had their own cutoff and k-meshes, with no correction. The electrons' responses are plain r²SCAN's. The spectrum is of independent electrons on a finer mesh, with the empty bands raised by HSE06's shift. Tauc's line is fitted where α is 30,000 to 200,000 per cm, and no gap is given where it ends well below the cells' lowest transitions. The index is at 633 nm, from ε∞ in a finite field, with that spectrum's dispersion.", "check_against_measurements": {"summary": "Against measurements on dense films and bulk glasses of oxides and oxynitrides, this method's mean error, and its root-mean-square error in a change, were: density 1% low and 5% (45 cases); Young's modulus 18% low and 21% (29 cases); index 1% high and 3% (34 cases); dielectric constant κ 3% low and 37% (76 cases); Tauc gap 13% low and 23% (31 cases, and 1 with no value). Over amorphous materials of all sorts, they were 1% high and 2% for 50 bond lengths, and 1% high and 13% for 53 coordination numbers. No formation energy or thermal conductivity was compared.", "properties": {"density": {"bar": "met", "least_change_taken_as_resolved": "12%"}, "Young's modulus": {"bar": "missed, with an error in a change of 21% (23% among films), against a bar of 11% and 64% for predicting no change", "least_change_taken_as_resolved": "26%"}, "refractive index": {"bar": "missed, with an error in a change of 4.1% among films, against a bar of 3.5% and 19% for predicting no change", "least_change_taken_as_resolved": "7%"}, "dielectric constant κ": {"bar": "missed, with an error in a change of 37% (45% among films), against a bar of 15% and 90% for predicting no change", "least_change_taken_as_resolved": "45%"}, "Tauc gap": {"bar": "missed, with an error in a change of 23%, against a bar of 9% and 39% for predicting no change", "least_change_taken_as_resolved": "26%"}, "mean bond length": {"bar": "missed, with an error in a change of 2.7% among films, against a bar of 2% and 22% for predicting no change", "least_change_taken_as_resolved": "4%"}, "mean coordination number": {"bar": "missed, with an error in a change of 13% (15% among films), against a bar of 10% and 69% for predicting no change", "least_change_taken_as_resolved": "17%"}}}, "atoms_in_the_cell": {"Al": 12, "Na": 6, "O": 61, "Si": 13, "Ti": 7}, "density_g_per_cm3": 2.87, "mean_coordination": 4.579, "mean_bond_length_angstrom": 1.889, "formation_energy_ev_per_atom": -3.051, "failures": ["It gave no elastic constants. They came out unstable, which this method's noise can cause."], "structure_from_the_learned_potential": {"cubic_cell_side_angstrom": 10.743, "positions_angstrom": {"Al": [[2.576, 0.243, 1.952], [4.745, 4.448, 5.569], [4.68, 10.028, 0.096], [8.458, 9.927, 7.435], [5.771, 10.474, 5.806], [8.719, 4.554, 1.856], [4.394, 4.724, 2.609], [1.754, 5.472, 4.982], [7.959, 6.968, 8.654], [8.863, 2.69, 7.734], [1.167, 0.921, 4.496], [8.744, 10.736, 4.596]], "Na": [[6.009, 6.593, 0.297], [0.694, 10.63, 7.08], [9.912, 3.474, 4.444], [5.756, 2.222, 3.475], [3.211, 2.804, 10.54], [0.201, 9.051, 2.082]], "O": [[1.952, 7.522, 2.213], [4.295, 6.261, 1.851], [9.271, 2.657, 9.468], [7.538, 10.673, 5.985], [1.445, 6.324, 10.714], [4.066, 8.406, 0.475], [9.329, 2.908, 1.803], [9.845, 5.823, 1.487], [4.916, 4.295, 7.495], [5.575, 8.739, 5.594], [7.294, 3.374, 7.51], [7.31, 8.338, 7.646], [10.327, 0.492, 5.028], [4.375, 10.696, 1.772], [7.266, 4.677, 0.875], [4.281, 7.973, 7.883], [0.636, 4.823, 8.532], [1.909, 10.383, 3.464], [4.686, 0.472, 6.919], [2.641, 1.941, 1.854], [0.348, 5.998, 6.083], [3.562, 0.373, 10.025], [0.859, 0.846, 9.43], [5.901, 3.433, 9.758], [2.289, 1.087, 5.817], [8.992, 0.538, 0.607], [1.923, 6.986, 8.145], [9.774, 8.968, 6.704], [5.523, 4.609, 3.944], [5.793, 5.976, 5.871], [5.177, 0.182, 4.214], [9.319, 6.259, 7.911], [2.071, 9.438, 8.746], [3.012, 4.096, 3.471], [1.436, 4.079, 1.38], [6.494, 9.385, 2.546], [0.733, 5.3, 3.579], [6.353, 9.984, 10.47], [7.196, 7.008, 2.952], [0.449, 8.121, 4.354], [8.177, 4.533, 3.567], [7.875, 7.63, 10.239], [8.188, 0.931, 3.206], [9.845, 3.767, 6.762], [9.192, 0.939, 7.684], [3.107, 2.488, 7.794], [2.894, 4.699, 6.248], [2.862, 6.792, 4.714], [4.507, 2.677, 5.51], [0.964, 2.467, 3.708], [1.662, 10.155, 0.696], [4.878, 3.6, 1.373], [3.021, 4.807, 9.135], [8.777, 8.811, 1.616], [8.959, 9.896, 9.211], [6.911, 2.05, 1.201], [8.651, 8.978, 4.179], [2.336, 8.896, 6.243], [4.002, 8.615, 3.152], [8.394, 6.606, 5.353], [6.624, 5.806, 8.645]], "Si": [[6.284, 3.436, 0.602], [6.3, 4.235, 8.395], [2.703, 8.332, 7.73], [3.668, 1.63, 6.444], [10.358, 5.191, 7.332], [3.302, 4.076, 7.727], [2.039, 10.565, 9.909], [1.93, 3.17, 2.633], [5.06, 9.879, 3.028], [3.515, 7.656, 1.798], [7.824, 8.498, 2.863], [8.416, 1.598, 1.741], [1.701, 5.825, 9.254]], "Ti": [[0.838, 5.8, 1.778], [5.752, 7.568, 6.854], [7.153, 5.779, 4.291], [2.237, 8.412, 4.431], [9.755, 0.973, 9.61], [9.874, 7.635, 5.543], [8.005, 9.354, 10.711]]}}, "structure_relaxed_by_dft": {"cubic_cell_side_angstrom": 10.734, "positions_angstrom": {"Al": [[2.577, 0.243, 1.945], [4.727, 4.443, 5.554], [4.688, 10.029, 0.089], [8.45, 9.913, 7.441], [5.772, 10.456, 5.805], [8.709, 4.561, 1.87], [4.391, 4.715, 2.596], [1.736, 5.483, 4.988], [7.939, 6.965, 8.66], [8.852, 2.691, 7.719], [1.174, 0.911, 4.496], [8.741, 10.724, 4.599]], "Na": [[6.01, 6.589, 0.322], [0.688, 10.618, 7.08], [9.898, 3.449, 4.435], [5.73, 2.222, 3.465], [3.208, 2.798, 10.517], [0.219, 9.046, 2.082]], "O": [[1.957, 7.525, 2.22], [4.29, 6.249, 1.836], [9.262, 2.664, 9.452], [7.537, 10.651, 5.981], [1.447, 6.33, 10.711], [4.075, 8.408, 0.474], [9.323, 2.917, 1.817], [9.827, 5.836, 1.497], [4.903, 4.292, 7.482], [5.59, 8.72, 5.571], [7.29, 3.388, 7.479], [7.303, 8.339, 7.65], [10.328, 0.475, 5.026], [4.375, 10.683, 1.77], [7.259, 4.674, 0.884], [4.287, 7.981, 7.865], [0.643, 4.822, 8.518], [1.921, 10.369, 3.461], [4.688, 0.46, 6.925], [2.634, 1.939, 1.837], [0.33, 6.01, 6.078], [3.564, 0.384, 10.016], [0.854, 0.852, 9.417], [5.911, 3.423, 9.739], [2.287, 1.074, 5.821], [8.998, 0.546, 0.614], [1.924, 6.984, 8.135], [9.771, 8.955, 6.706], [5.515, 4.599, 3.933], [5.775, 5.967, 5.86], [5.173, 0.179, 4.216], [9.296, 6.234, 7.936], [2.077, 9.439, 8.732], [3.007, 4.091, 3.452], [1.409, 4.073, 1.371], [6.497, 9.373, 2.545], [0.725, 5.289, 3.579], [6.363, 10.006, 10.457], [7.207, 6.992, 2.945], [0.449, 8.114, 4.332], [8.172, 4.528, 3.581], [7.85, 7.627, 10.246], [8.184, 0.921, 3.208], [9.844, 3.761, 6.747], [9.168, 0.937, 7.683], [3.1, 2.481, 7.796], [2.873, 4.692, 6.238], [2.867, 6.783, 4.705], [4.499, 2.67, 5.507], [0.964, 2.449, 3.7], [1.663, 10.144, 0.693], [4.868, 3.59, 1.359], [3.022, 4.806, 9.134], [8.792, 8.808, 1.621], [8.965, 9.883, 9.211], [6.908, 2.044, 1.201], [8.644, 8.964, 4.186], [2.325, 8.888, 6.229], [4.013, 8.596, 3.15], [8.366, 6.611, 5.375], [6.603, 5.81, 8.633]], "Si": [[6.28, 3.429, 0.597], [6.29, 4.237, 8.375], [2.704, 8.331, 7.717], [3.666, 1.62, 6.449], [10.342, 5.192, 7.326], [3.29, 4.073, 7.719], [2.038, 10.564, 9.897], [1.92, 3.165, 2.622], [5.06, 9.869, 3.026], [3.517, 7.65, 1.793], [7.828, 8.486, 2.858], [8.414, 1.601, 1.748], [1.704, 5.825, 9.248]], "Ti": [[0.831, 5.797, 1.78], [5.758, 7.555, 6.842], [7.144, 5.775, 4.3], [2.235, 8.402, 4.417], [9.74, 0.979, 9.607], [9.856, 7.648, 5.521], [8.007, 9.349, 10.708]]}}, "run_times": ["melt and quench on the learned potential PET-MAD-S 1.6 (with VASP's single points, to correct its pressure), 6 runs (98 to 102 atoms): 4,505 to 8,507 s each on 4 vCPUs (AMD EPYC, Intel Xeon).", "r²SCAN+rVV10 relaxation in VASP, 6 runs (98 to 102 atoms): 326 to 1,844 s each on 16 vCPUs (AMD EPYC, Intel Xeon).", "r²SCAN response to a field in VASP, 4 runs (99 to 102 atoms): 1,094 to 2,241 s each on 16 vCPUs (AMD EPYC).", "r²SCAN+rVV10 force constants in VASP, 4 runs (99 to 102 atoms): 861 to 1,335 s each on 16 vCPUs (AMD EPYC, Intel Xeon).", "r²SCAN+rVV10 elastic constants in VASP, with no result, 2 runs: 1,458 to 2,288 s each on 16 vCPUs (AMD EPYC).", "HSE06 levels in VASP, 4 runs (99 to 102 atoms): 120 to 251 s each on 16 vCPUs (AMD EPYC, Intel Xeon).", "r²SCAN optical spectrum in VASP, 4 runs (99 to 102 atoms): 546 to 739 s each on 16 vCPUs (AMD EPYC).", "r²SCAN+rVV10 elastic constants in VASP, 4 runs (98 to 102 atoms): 1,355 to 2,308 s each on 16 vCPUs (AMD EPYC)."]}